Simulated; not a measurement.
{"formula": "Ca2Ir3O8", "space_group": "R-3m", "property": "Mössbauer parameters", "of": {"nucleus": "193Ir"}, "method": {"name": "r²SCAN", "program": "dft", "known_error": "These runs use the DFT code's usual PAW data, as the ground state did."}, "notes": ["The hyperfine field rests on the calculated magnetic order, leaves out its orbital and dipolar parts, which can be as large, and isn't given as a value. It has hardly been tested at this nucleus, and may be several times off.", "Spin–orbit coupling is left out, which can move the gradients at and beside Ir. In our tests it moved some heavy elements' by next to nothing, and Bi's in Bi₂Se₃ by over half.", "The gradients are those of the magnetic state, whose order, uneven filling of the orbitals or slight distortion can give a site a gradient or an asymmetry that the structure's symmetry forbids.", "The remaining notes are on the crystal's structure and ground state.", "Without a U, r²SCAN can turn an insulating oxide or halide with moments into a metal.", "r²SCAN can give a metal moments that are too large, or that the real one lacks, and can choose the wrong order."], "values": {"sites": {"Ir": {"isomer_shift_mm_per_s": -0.81, "quadrupole_splitting_mm_per_s": 2.15, "Vzz_1e21_V_per_m2": 13.9, "asymmetry": 0.15, "Vzz_axis": "at 53° to its shortest bond (to O)", "contact_hyperfine_field_T": null}}}, "structure": {"cell": {"a": 6.268, "c": 14.942}, "sites": [["Ca", "6c", 0, 0, 0.354], ["Ir", "9d", 0.5, 0, 0.5], ["O", "6c", 0, 0, 0.1054], ["O", "18h", 0.1488, 0.8512, 0.235]], "relaxed_in": "r²SCAN", "starting_structure": "a calculated one, made by putting other elements into a structure from the Materials Project or the Crystallography Open Database and relaxing it with the learned potential PET-OMat"}, "ground_state": {"method": "r²SCAN", "program": "dft", "energy_above_hull_meV_per_atom": 56, "magnetic_order": "ferromagnetic"}, "notes_on_the_results": {"notes": ["The parameters are for atoms at rest. Velocities are for the γ ray of 73 keV. The splitting has the sign of eQVzz, for the ground level's tabulated quadrupole moment Q of +751 mb (Stone, IAEA, INDC(NDS)-0833, 2021).", "At Ir the calculation gives a contact hyperfine field of +42.1 T, counted as positive along the crystal's net spin moment.", "By Löwdin's projections in the DFT code, Ir's d orbitals hold 7.07 electrons, and dxy + dx²−y² − (dxz + dyz)/2 − dz² is −0.04, with z along the axis of Vzz. These counts move charge from anions to cations, so they compare only between sites with like neighbours, and to about 0.03 electron. A positive imbalance makes Vzz more positive, but uneven p orbitals, which aren't counted, often outweigh it.", "The isomer shift is against Ir metal, from the density at the nucleus by a straight line that is fitted to the measured shifts of 7 sites. So few sites make the known error itself unsure, and five of them are complex ions, which we calculated in salts of our own choice.", "The remaining notes are on the crystal's structure and ground state.", "Spin–orbit coupling takes the ground state's density of states at the Fermi level from 0.23 to 0.43 per eV per atom."]}, "run_times": {"this_property": ["r²SCAN single point with electric field gradients (13 atoms, 11×11×11 k-mesh, spin-polarised): 3.3 min on 4 vCPUs (Intel Xeon).", "r²SCAN single point with electric field gradients on a coarser k-mesh as a check (13 atoms, 8×8×8 k-mesh, spin-polarised): 48 s on 4 vCPUs (Intel Xeon).", "r²SCAN single point (13 atoms, 8×8×8 k-mesh, spin-polarised): 21 s on 16 vCPUs (AMD EPYC).", "Together these used 22 vCPU-minutes."]}}